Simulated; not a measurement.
{"formula": "HfTaSi2As2", "space_group": "P4mm", "property": "optical response and colour of a metal", "method": {"name": "r²SCAN", "program": "dft", "known_error": "In our tests on 21 metals, its reflectance near 633 nm missed the measured one by 4 percentage points in the median, but by 19 to 28 in copper, TiN and AuAl₂, and in an earlier test by 38 in VN."}, "notes": ["The spectrum is that of independent particles, without local fields or spin–orbit coupling. The free electrons' damping isn't calculated, but taken as 0.1 eV. The transitions between bands are smeared by 0.1 eV, and their lifetimes, which would smooth peaks and dips, are left out.", "A reflectance is a flat surface's at normal incidence, and the colour is that of its mirror reflection in daylight. They and ε are means over polarisations. The film is free-standing and has that mean ε, and the sunlight is AM1.5G. The sphere is far smaller than the wavelength, and a value for a range is a mean over photon energy. The dip is the lowest clear local minimum from 390 to 750 nm, and its place is only rough.", "The lowest plasmon is taken as the first energy at which ε₁ rises through zero with an ε₂ under 2, or under 5 if that zero is sharp. The strongest peak of energy loss can lie far higher. Over 8 eV ε₁ often grazes zero, so the plasmon can be many eV wide, and another zero could have counted. Its energy hasn't been tested against measurement."], "structure": {"cell": {"a": 3.539, "c": 8.058}, "sites": [["Hf", "1a", 0, 0, 0], ["Ta", "1b", 0.5, 0.5, 0.4815], ["Si", "2c", 0.5, 0, 0.7326], ["As", "1a", 0, 0, 0.3535], ["As", "1b", 0.5, 0.5, 0.1316]], "relaxed_in": "r²SCAN", "starting_structure": "a calculated one from the Open Quantum Materials Database"}, "values": {"unscreened_plasma_energy_of_free_electrons_eV": 3.81, "least_unscreened_plasma_energy_over_polarisations_eV": 2.05, "polarisation_of_plasmon_and_onset": "across c", "lowest_plasmon_eV": 20.11, "interband_onset_eV": null, "reflectance_percent": {"450 nm": 51, "550 nm": 46, "633 nm": 43, "650 nm": 42}, "permittivity_at_633_nm": {"ε1": 14, "ε2": 13}, "dip_in_reflectance": {"wavelength_nm": 670, "reflectance_percent": 42}, "interband_ε2": {"0.5 eV": 39, "0.75 eV": 21, "1 eV": 16, "1.25 eV": 17, "1.5 eV": 15, "2 eV": 13, "3 eV": 25, "5 eV": 16}, "colour_CIELAB": {"L*": 73, "a*": -1, "b*": -5, "C*": 5}, "sunlight_absorbed_by_an_opaque_piece_percent": 51, "daylight_through_a_10_nm_film_percent": 25, "width_of_hyperbolic_range_eV": 0.0, "absorption_of_a_small_sphere_in_water_um2_per_um3": {"400 to 700 nm": 7.4, "700 to 1350 nm": 5.7}, "mean_interband_ε2_from_800_to_2500_nm": 19}, "ground_state": {"method": "r²SCAN", "program": "dft", "energy_above_hull_meV_per_atom": 6, "magnetic_order": "none"}, "notes_on_the_results": {"notes": ["The free electrons' plasma energy is 3.81 eV (4.4 across c and 2.1 along c). The plasmon is given for light polarised across c, where the crystal conducts best. That polarisation's ε₁ first rises through zero at 1.03 eV, but with an ε₂ of 18 that is too damped to count as a plasmon. The lowest zero that is sharp, or has little loss, is the plasmon at 20.11 eV.", "Up to 8 eV, the mean ε₂ of the transitions between bands has a local peak of 25 at 3.0 eV. For light polarised across c, the ε₂ of the transitions between bands is already over 1 at 0.3 eV, the lowest energy that is looked at, so no onset is given. A clear window, in which it stays under 1 just above the plasmon, is looked for only where the plasmon lies under 5 eV.", "Between 0.5 and 5 eV, a small sphere of it in water absorbs with its most prominent peak at 1.52 eV, where its cross-section for each volume is 6.8 μm² per μm³ and ε is 4.9 + 15i for the polarisation that absorbs most. By 5 eV that cross-section has risen further, to 30. The sphere's plasmon needs ε₁ near −3.5 and a small ε₂.", "From 0.3 eV, the lowest energy that is looked at, to 1.03 eV, ε₁ is negative for one polarisation and positive for another, and that is the widest of several such stretches. But to count as hyperbolic it has to be larger in size than ε₂ in both, and no such range is 0.05 eV wide. Within that stretch it comes nearest at 0.83 eV, where ε is −12 + 22i across c and 11 + 19i along c."]}, "run_times": {"this_property": ["r²SCAN single point with independent-particle optics (6 atoms, 576 k-points, 41 empty bands, k·p interpolation between the k-points): 6.7 min on 4 vCPUs (AMD EPYC)."]}}